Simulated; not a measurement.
{"formula": "Sr2MnMoO6", "space_group": "P1", "property": "orbital make-up of the electronic states", "method": {"name": "r²SCAN+U (U = 1.7 eV on Mn and 2.7 eV on Mo), with Löwdin's projections of the states", "program": "our DFT code", "known_error": "In our tests on eleven compounds of Cr to Ni, VASP's U, which acts on other orbitals than our DFT code's, gave the d states 1 to 9 points more of the valence edge, in one made the lowest empty state another band's, and moved the d states' centre up by up to 0.4 eV and the anion's p down by up to 0.6 in the five where those were compared, while another choice of orbitals often changes a share by 10 to 60% of itself."}, "notes": ["Our DFT code projects the states on free atoms' orbitals, made orthogonal by Löwdin's method, and our own script averages over energy, so counts and shares are approximate.", "A shell's centre is the mean energy of the middle 80% of its filled states, over all its element's atoms, and its marks are the means around their 10% and 90% points. Its count includes its share of the bonds, so a formally empty shell has one too.", "What a shell has below the lowest energy that is counted, as in the 2s bands of N, O and F, is left out, so its count can be short.", "Energies are from the valence-band top, and states are counted down to −12 eV. A shell may have gaps between its marks, so its centre is a mean and needn't be a level. Weight in a distant band can pull a mark far out, and the centre too.", "The U lowers the filled states of the shell that it acts on and raises the empty ones, so these figures depend on its size.", "The shares of the highest filled and the lowest empty state are means over any states that are degenerate with them. Those within 0.3 eV can differ, since a flatter band nearby can outweigh that state.", "The rest of the states lies in shells that aren't named, such as most elements' outer s, or in no orbital, as between the atoms. Most metals' empty p shells aren't projected on, so their neighbours' counts and shares take in part of that weight.", "The empty d shell of Sr is projected on for the shares, and not for the counts.", "The d shell of Sr is wide enough to take in part of the neighbours' states, so its weight in the filled states can be too high.", "The remaining notes are on the crystal's structure and ground state.", "The gap in r²SCAN+U may be too narrow, but a U on Mo or W can also open a gap in a crystal that is really a metal.", "r²SCAN+U can choose the wrong magnetic order, or give one to a crystal that really has none."], "caution": "The crystal's structure or ground state is in some doubt; see the notes after the results.", "values": {"filled_shells": {"Mn 3d": {"electrons_per_atom": 5.0, "centre_eV": -3.74, "lower_mark_eV": -6.2, "upper_mark_eV": -1.1}, "Mo 4d": {"electrons_per_atom": 3.4, "centre_eV": -5.76, "lower_mark_eV": -7.0, "upper_mark_eV": -2.1}, "O 2p": {"electrons_per_atom": 5.1, "centre_eV": -4.06, "lower_mark_eV": -6.4, "upper_mark_eV": -2.2}}, "shares_within_0.3_eV_of_the_valence_band_top_percent": {"Mo 4d": 46, "O 2p": 46, "Sr 4d": 3, "Mn 3d": 2, "the rest": 3}, "shares_within_0.3_eV_of_the_conduction_band_bottom_percent": {"Mo 4d": 45, "O 2p": 28, "Mn 3d": 18, "Sr 4d": 3, "the rest": 6}, "shares_of_the_highest_filled_state_percent": {"O 2p": 48, "Mo 4d": 45, "Sr 4d": 3, "the rest": 3}, "shares_of_the_lowest_empty_state_percent": {"Mo 4d": 60, "O 2p": 24, "Mn 3d": 6, "Sr 4d": 4, "the rest": 5}}, "structure": {"cell": {"a": 5.591, "b": 5.678, "c": 9.78, "alpha": 73.02, "beta": 72.82, "gamma": 59.67}, "sites": [["Sr", "1a", 0, 0, 0], ["Sr", "1a", 0.2309, 0.2261, 0.2698], ["Sr", "1a", 0.4816, 0.4804, 0.5346], ["Sr", "1a", 0.7431, 0.7534, 0.7556], ["Mn", "1a", 0.1147, 0.1161, 0.6403], ["Mn", "1a", 0.6153, 0.6168, 0.1389], ["Mo", "1a", 0.3666, 0.3753, 0.8978], ["Mo", "1a", 0.8581, 0.8536, 0.3837], ["O", "1a", 0.0199, 0.5354, 0.0318], ["O", "1a", 0.0144, 0.9531, 0.4912], ["O", "1a", 0.1932, 0.6937, 0.2559], ["O", "1a", 0.2125, 0.2923, 0.7808], ["O", "1a", 0.2674, 0.757, 0.7556], ["O", "1a", 0.4556, 0.0231, 0.0291], ["O", "1a", 0.4895, 0.0271, 0.5205], ["O", "1a", 0.5613, 0.4808, 0.9765], ["O", "1a", 0.6654, 0.7341, 0.3092], ["O", "1a", 0.7513, 0.1901, 0.2542], ["O", "1a", 0.7509, 0.1988, 0.7541], ["O", "1a", 0.9653, 0.4912, 0.5216]], "relaxed_in": "r²SCAN+U (U = 1.7 eV on Mn and 2.7 eV on Mo)", "starting_structure": "a calculated one from the Materials Project"}, "ground_state": {"method": "r²SCAN+U", "program": "our DFT code", "energy_above_hull_meV_per_atom": 11, "magnetic_order": "antiferromagnetic"}, "notes_on_the_results": {"notes": ["The remaining notes are on the crystal's structure and ground state.", "Started from a learned potential's guess instead, DFT relaxes the crystal into another form, with space group C2/m and 12.83 Å³ per atom, which is 8 meV per atom lower.", "The crystal lies 11 meV per atom above another structure of this formula, a measured one (COD 1532956) in space group P2_1/c.", "The electrons with a U may settle in several states, and this is the lowest that a search found in this cell."]}, "run_times": {"this_property": ["Our DFT code, r²SCAN+U single point with density of states, 2 runs (40 atoms, 80 k-points, 360-point k-mesh for the density of states, spin-polarised): 12 to 14 min each on 16 vCPUs (AMD EPYC).", "Of these, the runs added for the analysis of the shells (methods run: r²SCAN+U) used 3.3 vCPU-hours.", "Of these, the runs added for the analysis of the band edges (methods run: r²SCAN+U) used 3.8 vCPU-hours.", "A calculation may also rest on runs that weren't added for it."]}}